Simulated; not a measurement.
{"formula": "CaMnNiAs2", "space_group": "I-4m2", "property": "plasma frequency and Fermi velocity", "method": {"name": "r²SCAN", "program": "The DFT code and BoltzTraP2 26.3.1", "known_error": "In our tests on 28 metals, its plasma frequencies missed the measured ones by 13% in the median and were mostly too high, most of all in the magnets Fe and FeSn, at 1.7 and 2.6 times the measured."}, "notes": ["BoltzTraP2 interpolated the bands from 210 irreducible k-points. The sums over the Fermi surface are at 300 K, without spin–orbit coupling. The plasma frequency is Drude's, unscreened. All electrons are taken to have one mean free path λ, which isn't calculated. Correlations that make electrons heavier are left out.", "These are the figures of the magnetic order that is given, and can change much with that order.", "The remaining notes are on the crystal's structure and ground state.", "r²SCAN can give a metal moments that are too large, or that the real one lacks, and can choose the wrong order."], "caution": "The crystal's structure or ground state is in some doubt; see the notes after the results.", "values": {"plasma_frequency_eV": 3.5, "rms_fermi_velocity_1e5_m_per_s": 3.94, "resistivity_times_mean_free_path_1e-16_ohm_m2": 18.0, "lowest_plasma_frequency_eV": 3.29, "highest_plasma_frequency_eV": 3.88, "resistivity_times_mean_free_path_along_best_axis_1e-16_ohm_m2": 14.8, "resistivity_times_mean_free_path_along_worst_axis_1e-16_ohm_m2": 20.2, "spin_polarisation_of_current_percent": 63}, "structure": {"cell": {"a": 3.98, "c": 11.41}, "sites": [["Ca", "2a", 0, 0, 0], ["Mn", "2c", 0, 0.5, 0.25], ["Ni", "2d", 0, 0.5, 0.75], ["As", "4e", 0, 0, 0.3711]], "relaxed_in": "r²SCAN", "starting_structure": "a calculated one from the Alexandria database"}, "ground_state": {"method": "r²SCAN", "program": "dft", "energy_above_hull_meV_per_atom": 100, "magnetic_order": "ferromagnetic", "kind_of_order_is_decided_in_this_method": false}, "notes_on_the_results": {"notes": ["The plasma frequency is 3.29 eV in the ab plane and 3.88 along c, with a root mean square of 3.50.", "The resistivity times λ is 20.2 × 10⁻¹⁶ Ω m² in the ab plane and 14.8 along c, with a harmonic mean of 18.0.", "The mean plasma frequency is 3.16 eV for the majority spin and 1.50 eV for the minority spin, which add in squares. In these sums the two spins have 0.32 and 0.23 states per eV and atom, with root-mean-square velocities of 4.65 and 2.63 × 10⁵ m/s. With one relaxation time, the current's spin polarisation is 63%, in favour of the majority spin.", "The remaining notes are on the crystal's structure and ground state.", "The magnetic order is undecided, since the lowest states are too close to rank with confidence."]}, "run_times": {"this_property": ["r²SCAN single point with band energies, 3 runs (5 atoms, 1,568 k-points, spin-polarised): from 15 s (bands at 210 k-points) to 24 s (bands at 320 k-points) on 16 vCPUs (AMD EPYC), summing to 55 s.", "BoltzTraP2, band interpolation and Boltzmann transport, 2 runs (5 atoms, 8 bands): 11 s (87 irreducible k-points) and 11 s (210 irreducible k-points) on 4 vCPUs (AMD EPYC).", "Together these used 16 vCPU-minutes."]}}